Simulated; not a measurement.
{"formula": "Mn3Fe", "space_group": "Amm2", "property": "plasma frequency and Fermi velocity", "method": {"name": "r²SCAN", "program": "The DFT code and BoltzTraP2 26.3.1", "known_error": "In our tests on 28 metals, its plasma frequencies missed the measured ones by 13% in the median and were mostly too high, most of all in the magnets Fe and FeSn, at 1.7 and 2.6 times the measured."}, "notes": ["BoltzTraP2 interpolated the bands from 819 irreducible k-points. The sums over the Fermi surface are at 300 K, without spin–orbit coupling. The plasma frequency is Drude's, unscreened. All electrons are taken to have one mean free path λ, which isn't calculated. Correlations that make electrons heavier are left out.", "These are the figures of the magnetic order that is given, and can change much with that order.", "The remaining notes are on the crystal's structure and ground state.", "r²SCAN puts the magnetic metals Cr, Fe and Co too low in energy beside many of their compounds, so one that has been made can seem unstable, most of all where that element is among its competing phases.", "r²SCAN can give a metal moments that are too large, or that the real one lacks, and can choose the wrong order.", "r²SCAN's large moments on Mn made several metals' volumes over 5% too large in our tests."], "structure": {"cell": {"a": 8.544, "b": 2.651, "c": 4.699}, "sites": [["Mn", "2a", 0, 0, 0], ["Mn", "4c", 0.2605, 0, 0.3673], ["Fe", "2b", 0.5, 0, 0.0431]], "relaxed_in": "r²SCAN", "starting_structure": "a calculated one from the Alexandria database"}, "values": {"plasma_frequency_eV": 2.9, "rms_fermi_velocity_1e5_m_per_s": 2.09, "resistivity_times_mean_free_path_1e-16_ohm_m2": 13.3, "lowest_plasma_frequency_eV": 2.43, "highest_plasma_frequency_eV": 3.28, "resistivity_times_mean_free_path_along_best_axis_1e-16_ohm_m2": 10.6, "resistivity_times_mean_free_path_along_worst_axis_1e-16_ohm_m2": 18.5}, "ground_state": {"method": "r²SCAN", "program": "dft", "energy_above_hull_meV_per_atom": 150, "magnetic_order": "antiferromagnetic"}, "notes_on_the_results": {"notes": ["The plasma frequency is 3.28 eV along b, 2.91 along c and 2.43 along a, with a root mean square of 2.90. On their own k-mesh, these sums have 0.98 states per eV and atom at the Fermi level.", "The resistivity times λ is 10.6 × 10⁻¹⁶ Ω m² along b, 13.1 along c and 18.5 along a, with a harmonic mean of 13.3.", "The remaining notes are on the crystal's structure and ground state.", "The crystal's relaxation began in space group P-6m2 with 4 atoms in the primitive cell, and didn't keep that symmetry.", "Another structure of this formula, one built by analogy with a form of FeNi₃, in space group P4/mmm, lies 101 meV per atom below the crystal."]}, "run_times": {"this_property": ["r²SCAN single point with band energies, 6 runs (8 atoms, 832 k-points, spin-polarised): from 20 s (bands at 132 k-points) to 1.8 min (bands at 409 k-points) on 16 vCPUs, summing to 4.1 min.", "BoltzTraP2, band interpolation and Boltzmann transport, 3 runs (8 atoms, 22 bands): from 7 s (336 irreducible k-points) to 10 s (819 irreducible k-points) on 4 vCPUs (AMD EPYC), summing to 25 s.", "Together these used 67 vCPU-minutes."]}}